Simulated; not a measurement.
{"formula": "C5H6O6U", "space_group": "P2_1/c", "property": "Bader charges", "method": {"name": "r²SCAN+rVV10, with Bader's analysis of the density", "program": "our DFT code", "known_error": "In our tests on over 100 crystals, our DFT code's and VASP's mean charges of an element differed by 0.01 e in the median, and by about 0.3 e at most, in perchlorates, where our DFT code's match a calculation with all the electrons."}, "notes": ["Sites are numbered by element in the order of the structure's list, and are given only where an element's atoms differ by 0.05 e or more.", "A Bader charge is not an oxidation state: in a salt it's usually smaller, and in an alloy it also counts how the atoms share the space.", "Our own script averages the atoms' charges, and gives any maximum of the density on a bond between two like atoms of a non-metal or metalloid to those atoms.", "The values leave out spin–orbit coupling.", "The remaining notes are on the crystal's structure and ground state.", "Where empty 5f levels set the gap, that in r²SCAN+rVV10 can be far narrower than a hybrid functional's, and we haven't tested it against measurement.", "With spin–orbit coupling a gap in r²SCAN+rVV10 is usually too narrow, so it needn't be nearer the real one than the gap without."], "caution": "The crystal's structure or ground state is in some doubt; see the notes after the results.", "values": {"mean_charges_e": {"U": 3.1, "H": 0.06, "C": 0.67, "O": -1.13}, "charges_of_unlike_sites_e": {"C1": 1.67, "C2": 1.63, "C3": 0.01, "C4": 0.0, "C5": 0.03, "O1": -1.25, "O2": -1.27, "O3": -0.9, "O4": -1.25, "O5": -1.22, "O6": -0.91}, "mean_basin_volumes_Å3": {"U": 14.8, "H": 5.9, "C": 7.1, "O": 16.7}}, "structure": {"cell": {"a": 5.912, "b": 9.172, "c": 13.87, "beta": 88.69}, "sites": [["U", "4e", 0.0822, 0.219, 0.0047], ["H", "4e", 0.1413, 0.6312, 0.7588], ["H", "4e", 0.2522, 0.1052, 0.7459], ["H", "4e", 0.2813, 0.5839, 0.2717], ["H", "4e", 0.3656, 0.0899, 0.3294], ["H", "4e", 0.3872, 0.6742, 0.6948], ["H", "4e", 0.42, 0.5869, 0.8721], ["C", "4e", 0.1834, 0.5315, 0.128], ["C", "4e", 0.2315, 0.0191, 0.1517], ["C", "4e", 0.298, 0.5832, 0.7296], ["C", "4e", 0.3128, 0.4996, 0.2175], ["C", "4e", 0.4354, 0.5162, 0.8093], ["O", "4e", 0.0671, 0.6464, 0.1225], ["O", "4e", 0.1128, 0.5293, 0.5813], ["O", "4e", 0.1678, 0.7404, 0.4241], ["O", "4e", 0.1992, 0.0591, 0.5591], ["O", "4e", 0.281, 0.1518, 0.1518], ["O", "4e", 0.3331, 0.1898, 0.9345]], "relaxed_in": "r²SCAN+rVV10", "starting_structure": "a measured one from the Crystallography Open Database"}, "ground_state": {"method": "r²SCAN+rVV10", "program": "our DFT code", "energy_above_hull_meV_per_atom": 128, "magnetic_order": "none"}, "notes_on_the_results": {"notes": ["The remaining notes are on the crystal's structure and ground state.", "Its volume ends 5% smaller than in the measured structure from which it began. The calculation leaves out thermal and zero-point expansion.", "The ground state's band edges weren't searched for again with spin–orbit coupling, so its gap with that may be too wide."]}, "run_times": {"this_property": ["Our DFT code, r²SCAN+rVV10 single point with Bader charges (72 atoms, 48 k-points): 64 s on 16 vCPUs (AMD EPYC)."]}}